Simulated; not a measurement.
{"step": "SiI* + H* → HI* + Si*", "face": "IrSi(011)", "about": "Part of a network of reactions for the thermal atomic layer deposition of IrSi on itself. The slab was cut from the crystal at rev-vdW-DF2's lattice (a = 5.556, b = 3.295, c = 6.265 Å), and is 7.4 Å thick, with its lowest 50% of atoms held and Si outermost. In rev-vdW-DF2 it had the lowest surface energy, by only 1 to 3%, of 38 endings of 9 low-index faces that aren't polar, each in its smallest cell, at chemical potentials midway between those of the film's equilibria with its two neighbouring solids. In rev-vdW-DF2's tests of this slab with Cl, CO and an adatom, a finer k-mesh than the energies' moved an energy of adsorption by up to 0.03 eV (1.6%), and more held layers by 0.07 eV (4.1%), where the percentages are of those energies' mean size.", "method": "Plane-wave PAW DFT in our DFT code. rev-vdW-DF2 made the structures and vibrations, from starts that learned potentials proposed, and r²SCAN+rVV10, optB88-vdW and RPBE are single points on those structures. optB88-vdW is close kin to rev-vdW-DF2, so their agreement shows little, and RPBE has no dispersion, so it binds large fragments too weakly. A star marks what is adsorbed. Each fragment is alone in its cell on a clean face, where a film that grows is crowded and rough. Energies are electronic, with no zero-point energy unless they say so. The slab is Ir48Si48, with its lowest 48 atoms held, in a cell of 1.57 nm² by 27.5 Å, with a dipole correction. Its k-mesh is 2×2 shifted for structures and 2×2 shifted for energies, which are extrapolated from a Gaussian smearing of 0.2 eV. Each energy had a search for lower electronic states. rev-vdW-DF2's also tested for a magnet, and the other methods have spin only where it found one. Wavenumbers are with the slab held still, so by the reduced mass the stretch of a bond to one of its atoms is too low, by up to about half where that atom is much the lighter. Reactants and products are each at their lowest found, and apart, from runs that aren't among those timed here. Atoms count as bonded within 1.22 times the sum of their covalent radii plus 0.1 Å, and hollows of different stacking aren't told apart.", "search": "The learned potential PET-MAD began 36 scans and 80 guesses with the bonds half made, and refined the lowest, which it also tried at 24 other places. Another learned potential climbed from 32 copies of the lowest tops. DFT tried 2 of the lowest paths, and a lower one may exist. Moves between sites and conformers are taken to be faster than the step. One calculator jumped between all these structures, which is the likely cause of any warning on its trajectory's energy.", "known_errors": ["Against 15 barriers of small molecules on Ru, Rh, Ir and NiAl, derived from measurements (three are those of functionals that match molecular beams, one of them RPBE), the mean absolute error was 0.41 eV (46% of the mean size) in rev-vdW-DF2, 0.50 (55%) in r²SCAN+rVV10, 0.35 (39%) in optB88-vdW and 0.16 (18%) in RPBE. On average rev-vdW-DF2 put the 7 from the gas 0.56 eV (77%) too low, the 5 splittings on the surface 0.29 eV (31%) too low and the 3 recombinations 0.28 eV (22%) too high. In rev-vdW-DF2, 29 differences between them of over 0.2 eV (0.87 on average) were 58% off, and 86% had the right sign. So rev-vdW-DF2 missed our pass mark (0.2 eV and 25%, with differences under 50% off and 85% right in sign). RPBE met it. Trends between faces are barely tested. No measured case had a halogen, a precursor or a large ligand, or was on Mo or a silicide.", "A random 162 steps were searched again on PET-MAD alone, about three times as hard and from another seed. In rev-vdW-DF2 its top was over 0.1 eV lower (about 14% of a typical barrier) in 24, and that much higher in 11. Only 10 of the lower ones were converged saddles that lead to the products, and those were at most 0.5 eV lower.", "As a test of the program alone, VASP made r²SCAN+rVV10 single points on the same structures for 1099 steps of smaller fragments without spin. Its barriers differed from our DFT code's by a mean 0.004 eV (0.6% of their mean size), and by at most 0.03."], "outcome": "On the lowest proposed path DFT found no saddle, and its products relaxed straight back to the reactants. The path may rise further, so the barrier is a lower bound for it. The top is no stationary point: DFT relaxed it with its reacting coordinates held where PET-MAD's path was highest, and with springs on any other bond within the adsorbate that was about to part.", "top_above_the_reactants_eV": {"rev-vdW-DF2": 1.2, "r²SCAN+rVV10": 1.3, "optB88-vdW": 1.26, "RPBE": 1.1, "range": "0.20 eV, 16% of their mean size (0.10 eV without RPBE)"}, "reaction_energy_eV": {"rev-vdW-DF2": 1.19, "r²SCAN+rVV10": 1.4, "optB88-vdW": 1.19, "RPBE": 1.12, "range": "0.28 eV, 23% of their mean size (0.21 eV without RPBE)", "signs": "agree"}, "rates": {"about": "By transition-state theory, at kT/h over the highest in free energy of the top and the two sides, with no tunnelling, diffusion or count of equivalent paths. Where two fragments meet, a constant is per site, and is to be multiplied by both coverages. The adsorbate's atoms vibrate harmonically on a rigid slab, with imaginary modes and those under 50 cm⁻¹ raised to that, which understates the entropy of what is loosely bound.", "°C": [200, 300, 400], "forward": {"rev-vdW-DF2_zero_point_change_to_the_top_eV": -0.08, "rev-vdW-DF2_prefactor_over_the_top_at_300_°C_per_s": "9.4e+12", "log10_rate_constant_per_s": {"rev-vdW-DF2": [1.0, 3.1, 4.6], "r²SCAN+rVV10": [-1.1, 1.6, 3.5], "optB88-vdW": [0.3, 2.6, 4.2], "RPBE": [1.9, 4.0, 5.4], "range": [3.0, 2.4, 1.9], "range_without_RPBE": [2.1, 1.5, 1.1]}}, "backward": {"rev-vdW-DF2_zero_point_change_to_the_top_eV": -0.05, "rev-vdW-DF2_prefactor_over_the_top_at_300_°C_per_s": "3.0e+12", "log10_rate_constant_per_s": {"rev-vdW-DF2": [12.9, 12.8, 12.8], "r²SCAN+rVV10": [13.0, 13.1, 13.1], "optB88-vdW": [12.2, 12.2, 12.3], "RPBE": [13.0, 13.1, 13.0], "range": [0.8, 0.9, 0.8], "range_without_RPBE": [0.8, 0.9, 0.8]}}}, "in_rev-vdW-DF2": {"apart": {"SiI*": "Si to 2 Ir; I to 1 Si", "H*": "H to 1 Ir", "HI*": "I to 1 Ir", "Si*": "Si to 3 Ir and 2 Si"}, "along_the_path": {"before": {"eV_against_the_top_on_the_structures_mesh": -0.94, "parting_Si1–I2_Å": 2.94, "forming_I2–H3_Å": 3.44, "bonded": "Si to 2 Ir and 1 Si; I to 1 Si; H to 1 Ir"}, "top": {"eV_against_the_top_on_the_structures_mesh": 0.0, "parting_Si1–I2_Å": 4.53, "forming_I2–H3_Å": 1.75, "bonded": "Si to 4 Ir and 2 Si; I to 1 Si; H to 1 Ir"}}, "at_the_top": {"bonds_to_the_slab_Å": {"Si1–Si(s)": [2.45, 2.59], "Si1–Ir(s)": [2.5, 2.61, 2.73, 2.98], "I2–Si(s)": [2.75], "H3–Ir(s)": [1.86]}, "own_bonds_Å": {"I2–H3": 1.75}, "bader_charge_e": 0.33, "bader_charges_e": {"Si1": 0.47, "I2": -0.14, "H3": 0.01}, "work_function_eV": {"clean": 4.95, "with_it": 4.87}, "d_band_centre_of_the_bonded_atoms_when_clean_eV": -2.12, "largest_move_of_a_slab_atom_Å": 0.28, "wavenumbers_cm-1": "169i 15 50 115 122 228 262 474 1238", "structure_Å": "Si1 0.00 0.00 0.91; I2 4.17 0.48 2.61; H3 4.36 -0.49 1.17; Si(s) 0.08 -0.11 -1.67; Ir(s) 2.16 1.00 -0.88; Ir(s) -2.13 -0.40 -0.55; Ir(s) -0.11 -2.30 -0.55; Ir(s) -0.46 2.04 -0.46; Si(s) 1.95 -1.22 0.06; Si(s) 4.37 1.43 0.03; Ir(s) 4.22 -0.95 -0.62"}}, "notes": ["In r²SCAN+rVV10 the top lies below the reactants or the products, so the barrier is only the rise to the higher of those."], "run_times": ["a search for a fragment's poses with the learned potential PET-MAD (98 atoms): 210 s on 16 vCPUs (Intel Xeon).", "a search for a step's saddles with the learned potential PET-MAD (99 atoms): 2,206 s on 16 vCPUs (Intel Xeon).", "rev-vdW-DF2 search for a saddle and its ends in our DFT code, with the learned potential PET-MAD choosing the steps (99 atoms): 5,352 s on 16 vCPUs (Intel Xeon).", "rev-vdW-DF2 relaxation of a slab in our DFT code (96 atoms): 55 s on 16 vCPUs (AMD EPYC).", "rev-vdW-DF2 single point on a slab in our DFT code, with a search for lower electronic states, 3 runs (96 to 99 atoms): 26 to 305 s each on 16 vCPUs (AMD EPYC).", "r²SCAN+rVV10 single point on a slab in our DFT code, with a search for lower electronic states, 2 runs (96 to 99 atoms): 161 to 590 s each on 16 vCPUs (AMD EPYC, Intel Xeon).", "optB88-vdW single point on a slab in our DFT code, with a search for lower electronic states, 2 runs (96 to 99 atoms): 31 to 59 s each on 16 vCPUs (AMD EPYC).", "RPBE single point on a slab in our DFT code, with a search for lower electronic states, 2 runs (96 to 99 atoms): 26 to 35 s each on 16 vCPUs (AMD EPYC).", "searches for saddles and their ends with a learned potential, and not DFT (99 atoms): 10 s on one shared H100.", "rev-vdW-DF2 force constants of an adsorbate by finite differences in our DFT code (99 atoms): 837 s on 16 vCPUs (Intel Xeon)."]}